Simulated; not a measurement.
{"material": "amorphous Y₀.₆Hf₀.₄O₁.₇ on Ge", "family": "amorphous insulators on silicon, germanium and other cubic channels", "design": {"channel": "Ge", "host": "Y", "guest": "Hf", "share": 0.4, "nitrogen": 0}, "what": "one cell of amorphous Y₀.₆Hf₀.₄O₁.₇", "formula": "Hf15Y22O63", "method": "Quenched from the melt with the learned potential PET-MAD, which also gave the vibrations, and relaxed with its cell in r²SCAN (our DFT code). The gap with vibrations is from one snapshot, so its difference from the gap at rest is noisy. A gap is at Γ. It passes over one filled level for every 20 anions, and up to as many empty ones that are spread over fewer than ten atoms. The optical permittivity is from r²SCAN in VASP.", "check_against_measurements": {"summary": "This method failed its check, against internal photoemission from one group on 12 channels and photoemission from seven groups on silicon. Between channels, a change in the insulator's conduction edge over the channel's valence edge was 0.68 eV off (root mean square), where 0.5 was allowed and predicting no change gives 0.70. A change of insulator was 0.69 eV off for electrons, against 0.64, and 0.87 for holes, against 0.92. Without silica, both were about twice as far off as predicting no change. Against internal photoemission, the conduction edges of insulators other than silica lay 0.5 eV too low on silicon, on average, and 0.5 eV too high on germanium. Barriers for holes were 0.7 eV too high on average, and Al₂O₃'s and HfO₂'s on silicon 0.9 to 2.3 eV too high. Nine of the alloy channels weren't compared, SiGe among them. The channel's gap, which the barrier for electrons subtracts, is unchecked, as are the density, the permittivity and the bonds.", "properties": {}}, "caveats": ["By our own rule, a cell is partly crystallised if its cations' strongest Bragg peak is over half a perfect crystal's. Glassy ones have 0.15 to 0.4 of it, and some lie between.", "The hybrid's gaps of these glasses can miss those of real films by about 2 eV either way. Silica's is 9.9 eV against a measured 8.9 (Afanas'ev and Stesmans, 2000)."], "quench_ps": 13.8, "partly_crystallised": false, "density_g_cm3": 6.751, "optical_permittivity_zz": 3.953, "gap_ev": {"r2scan": 4.598, "hse06": 5.602, "dielectric_dependent_pbe0": 6.367, "dielectric_dependent_pbe0_with_vibrations": 6.213}, "cations": {"Hf": {"anions_around": 6.267, "median_bond_angstrom": 2.099}, "Y": {"anions_around": 6.545, "median_bond_angstrom": 2.298}}, "largest_force_left_ev_angstrom": 0.05, "structure_from_learned_potential": {"lattice_angstrom": [[11.135, 0.0, 0.0], [0.0, 11.135, 0.0], [0.0, 0.0, 11.135]], "sites_fractional": [["Hf", 0.2209, 0.1946, 0.5264], ["Hf", 0.4073, 0.9972, 0.4212], ["Hf", 0.968, 0.9825, 0.7496], ["Y", 0.1045, 0.8696, 0.5119], ["Y", 0.8299, 0.7006, 0.3987], ["O", 0.367, 0.1765, 0.3978], ["O", 0.6834, 0.3789, 0.8902], ["Hf", 0.5411, 0.7878, 0.5427], ["O", 0.3949, 0.4382, 0.3455], ["O", 0.1597, 0.3569, 0.6092], ["O", 0.332, 0.3531, 0.9342], ["O", 0.8957, 0.5141, 0.3643], ["O", 0.5066, 0.5647, 0.8519], ["Hf", 0.8829, 0.3988, 0.2277], ["O", 0.3365, 0.9707, 0.254], ["O", 0.0526, 0.4219, 0.1827], ["O", 0.1031, 0.971, 0.3454], ["O", 0.3803, 0.2337, 0.6212], ["Y", 0.6739, 0.5616, 0.9734], ["O", 0.213, 0.7887, 0.181], ["Y", 0.735, 0.0108, 0.5363], ["O", 0.5206, 0.4605, 0.0715], ["Hf", 0.6398, 0.2889, 0.047], ["O", 0.5289, 0.9717, 0.564], ["Y", 0.3417, 0.6038, 0.468], ["O", 0.8421, 0.6302, 0.9021], ["Y", 0.9942, 0.131, 0.3588], ["Y", 0.4921, 0.316, 0.485], ["O", 0.05, 0.1304, 0.1603], ["O", 0.7968, 0.5989, 0.5706], ["O", 0.8648, 0.2799, 0.3655], ["O", 0.0563, 0.3469, 0.8977], ["O", 0.6435, 0.7655, 0.9544], ["O", 0.0167, 0.727, 0.4021], ["O", 0.5143, 0.161, 0.0104], ["Y", 0.7911, 0.4016, 0.5109], ["Y", 0.6132, 0.0021, 0.9403], ["O", 0.5541, 0.2521, 0.211], ["O", 0.1761, 0.5243, 0.382], ["O", 0.0564, 0.1131, 0.5665], ["Y", 0.1894, 0.2128, 0.98], ["O", 0.6839, 0.8358, 0.4355], ["O", 0.7429, 0.4717, 0.1377], ["O", 0.7404, 0.163, 0.9347], ["O", 0.7992, 0.7416, 0.1997], ["Hf", 0.3613, 0.5177, 0.9909], ["Hf", 0.1487, 0.9664, 0.1694], ["Y", 0.6592, 0.884, 0.2296], ["O", 0.1192, 0.8914, 0.7202], ["O", 0.7608, 0.9496, 0.0733], ["Y", 0.8979, 0.0878, 0.0414], ["O", 0.3944, 0.8101, 0.4372], ["O", 0.8974, 0.8854, 0.5989], ["Hf", 0.2311, 0.383, 0.2655], ["O", 0.9254, 0.3939, 0.6445], ["O", 0.5075, 0.9427, 0.1014], ["O", 0.6612, 0.1877, 0.4947], ["O", 0.55, 0.6179, 0.4722], ["O", 0.0054, 0.6616, 0.0603], ["Y", 0.5749, 0.5445, 0.6652], ["Y", 0.029, 0.5356, 0.9077], ["Y", 0.5569, 0.5142, 0.2588], ["O", 0.5749, 0.124, 0.7644], ["O", 0.455, 0.9238, 0.8421], ["O", 0.8771, 0.8749, 0.8563], ["O", 0.2282, 0.1812, 0.7827], ["Hf", 0.8719, 0.7856, 0.0338], ["Y", 0.8453, 0.7177, 0.7225], ["Y", 0.3014, 0.3743, 0.7436], ["Y", 0.0232, 0.254, 0.7276], ["O", 0.2309, 0.555, 0.8559], ["O", 0.8361, 0.1254, 0.6946], ["O", 0.6435, 0.3665, 0.644], ["O", 0.5582, 0.0464, 0.3099], ["O", 0.0095, 0.1022, 0.8773], ["O", 0.6514, 0.3867, 0.3697], ["O", 0.6389, 0.7437, 0.7015], ["O", 0.7893, 0.2379, 0.152], ["O", 0.0279, 0.6299, 0.7297], ["Y", 0.0513, 0.5323, 0.546], ["Hf", 0.5033, 0.7542, 0.8435], ["Hf", 0.4221, 0.1189, 0.165], ["Y", 0.2155, 0.7214, 0.7495], ["O", 0.5125, 0.7153, 0.2169], ["O", 0.1907, 0.6854, 0.5653], ["O", 0.4118, 0.7234, 0.6776], ["O", 0.2688, 0.0392, 0.0516], ["O", 0.0001, 0.907, 0.0803], ["O", 0.3755, 0.7206, 0.979], ["Hf", 0.7034, 0.2363, 0.7649], ["Hf", 0.6929, 0.1926, 0.3183], ["O", 0.8044, 0.0438, 0.3488], ["Hf", 0.3884, 0.8109, 0.1369], ["O", 0.2791, 0.0138, 0.5524], ["Y", 0.0976, 0.6369, 0.2301], ["Y", 0.3859, 0.0635, 0.7246], ["O", 0.4067, 0.4709, 0.6025], ["O", 0.1437, 0.2645, 0.3778], ["O", 0.2653, 0.5279, 0.1415], ["O", 0.2964, 0.2526, 0.1583]]}, "structure_after_r2scan": {"lattice_angstrom": [[11.139, 0.126, 0.073], [0.126, 11.178, 0.03], [0.073, 0.03, 11.146]], "sites_fractional": [["Hf", 0.2168, 0.1953, 0.5203], ["Hf", 0.412, 0.995, 0.4217], ["Hf", 0.9599, 0.9728, 0.751], ["Y", 0.1074, 0.8767, 0.5131], ["Y", 0.8413, 0.7093, 0.3972], ["O", 0.3714, 0.1749, 0.3955], ["O", 0.6724, 0.3844, 0.8865], ["Hf", 0.5461, 0.7813, 0.5457], ["O", 0.3959, 0.4388, 0.3438], ["O", 0.1296, 0.354, 0.6076], ["O", 0.334, 0.3548, 0.9322], ["O", 0.8856, 0.5224, 0.3477], ["O", 0.5032, 0.5727, 0.8669], ["Hf", 0.8847, 0.3986, 0.2249], ["O", 0.3411, 0.9695, 0.2569], ["O", 0.0539, 0.4227, 0.1744], ["O", 0.1049, 0.9742, 0.3438], ["O", 0.3634, 0.2442, 0.617], ["Y", 0.6753, 0.5636, 0.9747], ["O", 0.2171, 0.7903, 0.1829], ["Y", 0.7329, 0.0095, 0.5401], ["O", 0.5215, 0.458, 0.0743], ["Hf", 0.6406, 0.2914, 0.0472], ["O", 0.53, 0.9657, 0.5671], ["Y", 0.3423, 0.6083, 0.4596], ["O", 0.8474, 0.6226, 0.907], ["Y", 0.9938, 0.1338, 0.3566], ["Y", 0.4882, 0.3179, 0.4869], ["O", 0.0517, 0.1323, 0.1561], ["O", 0.8523, 0.5925, 0.5654], ["O", 0.8659, 0.2867, 0.37], ["O", 0.0752, 0.3487, 0.8787], ["O", 0.6478, 0.7673, 0.9542], ["O", 0.0277, 0.7288, 0.3985], ["O", 0.5172, 0.1654, 0.0138], ["Y", 0.7862, 0.4109, 0.5122], ["Y", 0.6171, 0.0123, 0.9354], ["O", 0.557, 0.252, 0.2138], ["O", 0.1768, 0.5263, 0.3786], ["O", 0.0546, 0.1122, 0.5604], ["Y", 0.1945, 0.2087, 0.9818], ["O", 0.6853, 0.8306, 0.4356], ["O", 0.7428, 0.4669, 0.1338], ["O", 0.7442, 0.1725, 0.9319], ["O", 0.8041, 0.7439, 0.1988], ["Hf", 0.3638, 0.5158, 0.9887], ["Hf", 0.1489, 0.9662, 0.1686], ["Y", 0.6583, 0.8826, 0.2259], ["O", 0.1186, 0.8896, 0.7187], ["O", 0.7615, 0.9528, 0.0715], ["Y", 0.8974, 0.0891, 0.0424], ["O", 0.4023, 0.8074, 0.4385], ["O", 0.9003, 0.8734, 0.5984], ["Hf", 0.2342, 0.3848, 0.2619], ["O", 0.8535, 0.3374, 0.6811], ["O", 0.5105, 0.9453, 0.0997], ["O", 0.6545, 0.1847, 0.4957], ["O", 0.5509, 0.6078, 0.4825], ["O", 0.0154, 0.6692, 0.0555], ["Y", 0.5404, 0.5384, 0.6792], ["Y", 0.0351, 0.5343, 0.9137], ["Y", 0.5605, 0.5115, 0.258], ["O", 0.5758, 0.1342, 0.7598], ["O", 0.4657, 0.9321, 0.8402], ["O", 0.8765, 0.8637, 0.858], ["O", 0.2326, 0.1742, 0.7894], ["Hf", 0.8761, 0.787, 0.0341], ["Y", 0.8483, 0.708, 0.7262], ["Y", 0.2697, 0.3727, 0.748], ["Y", 0.0126, 0.2407, 0.7277], ["O", 0.2329, 0.5582, 0.8607], ["O", 0.8261, 0.0969, 0.6983], ["O", 0.6231, 0.3726, 0.6344], ["O", 0.5628, 0.0443, 0.3106], ["O", 0.0051, 0.0968, 0.874], ["O", 0.6519, 0.3843, 0.3727], ["O", 0.6436, 0.7216, 0.7004], ["O", 0.7922, 0.2376, 0.1542], ["O", 0.0357, 0.6233, 0.734], ["Y", 0.0578, 0.5542, 0.5395], ["Hf", 0.506, 0.7618, 0.8484], ["Hf", 0.4278, 0.1195, 0.1699], ["Y", 0.2181, 0.7228, 0.7518], ["O", 0.514, 0.7134, 0.2131], ["O", 0.1944, 0.6935, 0.5638], ["O", 0.4148, 0.7288, 0.6853], ["O", 0.2723, 0.0361, 0.0546], ["O", 0.0008, 0.9091, 0.0817], ["O", 0.3728, 0.733, 0.9762], ["Hf", 0.7078, 0.2498, 0.7598], ["Hf", 0.6949, 0.1943, 0.322], ["O", 0.8095, 0.0473, 0.354], ["Hf", 0.391, 0.8159, 0.135], ["O", 0.2805, 0.0172, 0.5493], ["Y", 0.1023, 0.6399, 0.2248], ["Y", 0.3946, 0.0707, 0.7205], ["O", 0.3751, 0.4806, 0.608], ["O", 0.1452, 0.2662, 0.3715], ["O", 0.2657, 0.529, 0.1405], ["O", 0.3, 0.253, 0.1568]]}, "run_times": ["r²SCAN and HSE06 on the channel's crystal in our DFT code (8 atoms): 44 s on 16 vCPUs (Intel Xeon).", "melt, quench and vibrations of the glass with PET-MAD, 6 runs (100 atoms): 817 to 2,435 s each on 4 vCPUs (AMD EPYC, Intel Xeon).", "r²SCAN relaxation of the glass in our DFT code, 6 runs (100 atoms): 162 to 617 s each on 16 vCPUs (AMD EPYC, Intel Xeon).", "levels of the glass in our DFT code, once with HSE06 and twice with dielectric-dependent PBE0, 6 runs (100 atoms): 438 to 1,400 s each on 16 vCPUs (AMD EPYC, Intel Xeon).", "melt and quench of the insulator on the channel with PET-MAD, 10 runs (220 atoms): 492 to 1,293 s each on 16 vCPUs (AMD EPYC, Intel Xeon).", "r²SCAN relaxation of the stack in our DFT code, 10 runs (220 atoms): 246 to 796 s each on 16 vCPUs (AMD EPYC, Intel Xeon)."]}